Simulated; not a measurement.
{"material": "amorphous Zr₅₄Hf₃₈Ba₈ oxynitride with 25% N", "nominal_atomic_percent": {"Ba": 2.96, "Hf": 14.04, "N": 15.76, "O": 47.29, "Zr": 19.95}, "how_its_cells_were_made": "The learned potential PET-MAD-S 1.6 cooled 6 melts of about 101 atoms (starting temperature 4300 to 4500 K) at 94 to 290 K/ps, with its pressure corrected to DFT's, to 45% of their starting temperature, and then to 300 K in a few ps. VASP, in r²SCAN+rVV10 without spin, then relaxed each glass's atoms and volume at 0 K. Springs kept the hot anions from pairing. So fast a quench leaves more disorder than a real glass has, and the composition may really crystallise or unmix.", "cell": "Number 3 of 6. One cell's values scatter about the glass's.", "atoms_in_the_cell": {"Ba": 3, "Hf": 15, "N": 16, "O": 49, "Zr": 20}, "structure": {"method": "A learned potential's quench, last relaxed in r²SCAN+rVV10 by our DFT code.", "cubic_cell_side_angstrom": 11.066, "positions_angstrom": {"Ba": [[6.26, 7.42, 0.08], [6.0, 0.03, 1.23], [8.72, 8.77, 4.49]], "Hf": [[3.25, 7.25, 9.34], [5.21, 8.31, 7.08], [2.59, 5.89, 4.89], [10.79, 10.63, 7.72], [5.56, 3.49, 4.86], [10.59, 2.74, 7.84], [8.82, 1.23, 10.0], [3.57, 1.52, 3.26], [4.59, 5.26, 7.48], [5.84, 6.89, 3.49], [2.39, 9.72, 0.61], [9.21, 6.34, 1.69], [8.55, 1.2, 5.83], [9.0, 4.26, 4.57], [6.52, 3.8, 1.8]], "N": [[2.27, 5.53, 2.91], [10.53, 6.12, 10.91], [10.57, 3.4, 9.94], [8.71, 1.07, 7.9], [3.8, 4.4, 5.68], [7.14, 4.39, 3.75], [9.07, 3.47, 6.64], [5.14, 2.76, 2.92], [5.48, 8.6, 2.51], [0.64, 8.78, 0.02], [7.29, 10.62, 5.93], [9.24, 6.14, 5.59], [3.06, 1.85, 7.95], [5.16, 6.92, 8.63], [9.51, 2.06, 4.18], [0.9, 4.49, 5.16]], "O": [[10.06, 10.69, 5.8], [10.06, 4.87, 2.87], [2.58, 2.83, 2.03], [1.78, 9.98, 4.79], [3.79, 8.86, 10.64], [1.27, 6.76, 8.88], [3.32, 8.94, 8.15], [1.12, 7.19, 5.56], [7.76, 7.08, 2.76], [2.01, 0.28, 10.49], [11.04, 2.33, 1.73], [7.48, 5.17, 8.67], [1.15, 4.71, 1.02], [3.19, 10.92, 2.08], [4.16, 9.49, 5.69], [3.46, 6.95, 6.7], [2.39, 8.38, 2.17], [10.92, 1.06, 9.15], [3.95, 7.26, 4.19], [1.73, 1.99, 4.23], [9.68, 6.26, 8.32], [6.35, 7.35, 5.59], [6.61, 2.11, 5.97], [7.77, 2.18, 1.32], [7.89, 5.15, 0.62], [7.31, 8.29, 7.77], [1.69, 10.61, 7.48], [10.56, 7.76, 2.37], [3.23, 4.98, 8.9], [4.04, 1.84, 5.29], [7.35, 11.01, 10.03], [4.99, 11.06, 3.82], [8.42, 10.47, 2.23], [0.47, 1.63, 6.48], [8.87, 8.13, 0.26], [10.88, 10.76, 2.83], [7.89, 2.97, 9.72], [6.46, 4.82, 6.42], [2.79, 6.26, 0.08], [2.27, 3.19, 10.52], [5.22, 5.59, 2.01], [5.32, 3.44, 8.19], [0.2, 8.62, 7.52], [4.57, 0.97, 10.1], [5.01, 3.73, 0.24], [10.07, 0.43, 0.36], [9.45, 9.64, 8.93], [0.87, 4.23, 7.79], [5.39, 10.42, 7.82]], "Zr": [[2.07, 8.81, 6.48], [11.03, 5.87, 6.58], [4.09, 2.82, 9.63], [0.47, 0.39, 4.55], [7.28, 3.28, 7.79], [0.73, 1.87, 10.96], [3.34, 11.07, 8.77], [7.78, 6.38, 7.02], [5.36, 0.2, 5.79], [10.0, 9.49, 1.22], [0.88, 3.82, 3.02], [1.21, 6.84, 1.48], [7.51, 10.27, 8.12], [10.58, 7.86, 9.53], [3.39, 4.56, 1.34], [2.34, 2.82, 6.2], [1.17, 4.89, 9.92], [9.04, 4.85, 10.0], [9.32, 1.28, 2.28], [3.85, 9.22, 3.48]]}}, "density": {"method": "The volume that VASP's r²SCAN+rVV10 gave after the learned potential's quench.", "known_error": "It was 4% from the measured density (root mean square) in 45 oxide glasses and dense films.", "g_per_cm3": 7.26}, "thermal_conductivity": {"method": "Calculated by the harmonic theory of Allen and Feldman, in r²SCAN+rVV10 without spin, by our plane-wave PAW DFT code. That relaxed the cell's atoms again at its volume, to 0.003 eV/Å, and found its force constants by perturbation theory, at 500 eV and Γ. They were interpolated to 4×4×4 wavevectors, with the long-ranged forces of the Born charges. A mode's diffusivity sums its couplings to the others by the heat flux, and we gave that sum's delta function a Gaussian's standard deviation of 1.1 meV, which is four spacings of the lower half of the modes. The modes have Bose–Einstein statistics, and the structure is frozen at every temperature. Anharmonicity, the long free paths of sound waves, any electrons' heat and a film's interfaces are left out.", "known_error": "It usually reads low, and it failed its check on films. For about 55 bulk oxide glasses at room temperature, it gave a median 0.8 of the measured value, and 0.65 to 1.1 for eight in ten. About a quarter of those were measured as diffusivities, which we multiplied by our own heat capacities. For 19 oxide and nitride films the median was 0.8 too, but that range was 0.5 to 1.6, and it predicted the changes between one laboratory's films no better than assuming none. In–Zn and In–Ga–Zn oxides read 0.45 to 0.75, and no oxide of Hf or Zr could be checked. Other temperatures are nearly unchecked, and the cold values can be much lower still, as Si₃N₄'s was at 100 K.", "cautions": ["Some of these results are doubtful; see the notes after them."], "at_300_k_w_per_m_k": 0.86, "along_x_y_and_z_at_300_k_w_per_m_k": [0.851, 0.885, 0.844], "by_temperature_w_per_m_k": {"100 K": 0.428, "150 K": 0.591, "200 K": 0.712, "250 K": 0.799, "300 K": 0.86, "400 K": 0.936, "500 K": 0.977, "600 K": 1.0}, "notes_on_the_results": {"cautions": ["In this cell, some interpolated modes away from Γ are imaginary, and are left out."]}}, "dielectric_response": {"method": "Perturbation theory in r²SCAN+rVV10 by our DFT code, on a shifted 2×2×2 mesh, with the ions' part from the harmonic modes at Γ. One soft mode can dominate that part in a cell.", "known_error": "These weren't themselves checked against measurements. In 356 oxide cells both constants were a median 2% above those of a method in VASP, whose static constant erred by about 25% against measured oxides. That one was 1.6 to 1.8 times too high for five of nine films with much La or Zr, and only 0.4 to 0.6 of the four highest measured constants, those of Nb₂O₅, SrTa₂O₆, LaLuO₃ and a bismuth borate.", "electronic_dielectric_constant": 5.33, "static_dielectric_constant": 23.6, "mean_born_charges_e": {"Ba": 2.98, "Hf": 4.76, "N": -3.2, "O": -2.64, "Zr": 5.0}}, "notes_on_the_results": {"remarks": ["1 of the 6 melts showed Bragg peaks at first, and ended amorphous only when cooled again, faster."]}, "run_times": ["r²SCAN+rVV10 relaxation, perturbation theory with a field and Allen–Feldman sums in our DFT code (103 atoms): 905 s on 16 vCPUs (AMD EPYC)."]}